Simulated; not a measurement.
{"formula": "LiSeF5", "space_group": "Cc", "property": "point defect", "of": {"defect": "interstitial H"}, "method": {"name": "r²SCAN supercell at one k-point, searched from several starting structures in PBEsol, corrected for its size, and set against HSE06's band edges", "program": "VASP 6.6.1, with our DFT code for the band edges and the permittivity, and pydefect 0.10.1 for the correction"}, "notes": ["Charges from +1 to −1 were calculated, in a supercell of 70 atoms whose images lie 9.8 Å apart. There, at one mean-value k-point, away from Γ, VASP relaxed eleven defect structures with PBEsol, and then, with r²SCAN, the best at each charge that the defect held. A relaxation stops, often at its first step in the second functional, once it is predicted to gain under 4 meV more in the first or 8 meV in the second, and that gain is counted. One that runs out of steps may have up to 50 meV left. The size correction (after Kumagai and Oba) uses a static permittivity of 3.4 to 6.6 by axis.", "Only its likeliest places were calculated, so a lower one may have been missed. Only the nearest neighbours are listed, so longer bonds may be left out.", "The remaining notes are on the crystal's structure and ground state.", "The gap of a halide in r²SCAN is typically 25 to 35% too narrow, by our tests."], "caution": "Some of these results are doubtful; see the notes after them.", "structure": {"cell": {"a": 8.837, "b": 6.774, "c": 7.077, "beta": 112.14}, "sites": [["Li", "4a", 0, 0.156, 0], ["Se", "4a", 0.224, 0.2759, 0.724], ["F", "4a", 0.0928, 0.3332, 0.8723], ["F", "4a", 0.1459, 0.0149, 0.6926], ["F", "4a", 0.3274, 0.4807, 0.3039], ["F", "4a", 0.3883, 0.2027, 0.6329], ["F", "4a", 0.3586, 0.1935, 0.9544]], "relaxed_in": "r²SCAN", "starting_structure": "a calculated one from the Alexandria database"}, "values": {"stable_charges": null, "transition_levels": null, "formation_energy_with_fermi_level_at_valence_band_top_eV": null, "formation_energy_with_fermi_level_in_mid_gap_eV": null}, "ground_state": {"method": "r²SCAN", "program": "our DFT code", "energy_above_hull_meV_per_atom": 14, "magnetic_order": "none"}, "notes_on_the_results": {"notes": ["The band edges are HSE06's, by our DFT code, 7.2 eV apart. Aligned by the mean electrostatic potential, HSE06's valence-band top lies 0.70 eV below r²SCAN's, and its conduction-band bottom 0.48 eV above r²SCAN's, whose gap is 5.97 eV with the supercell's settings. Unless it is said below, a deep level stays put while those edges move, so its depth changes by that edge's shift.", "The defect's levels aren't settled, since at a charge of −1 the whole cell rearranged. Started from the same rearrangement, the perfect supercell gains nothing that matters in PBEsol, so the rearrangement is the defect's own, and reaches too far for this cell.", "The study goes on without counting those runs of the defect, so none of the numbers below is settled. As the Fermi level rises through the gap, the defect's charge goes from +1 to 0, then −1. (+1/0) lies 4.07 eV above the valence-band top and 3.09 eV below the conduction-band bottom. (0/−1) lies 5.10 eV above the valence-band top and 2.06 eV below the conduction-band bottom. A missing state could only deepen the donor level.", "At a charge of +1, it has 2 F at 1.15 Å. At a charge of 0, with one unpaired electron and 63% of the atoms' spin on one Se, it has 1 F at 0.99 Å, and 2 F atoms have moved 0.8 Å off their sites. At a charge of −1, it has 1 Se at 1.50 Å, and 3 F atoms have moved 0.7 to 1.0 Å off their sites.", "Formation energy, not settled: 1.41 eV with the Fermi level in mid-gap (−2.17 eV at the valence-band top and −0.16 eV at the conduction-band bottom), under the conditions of growth that favour the defect most, with a chemical potential, counted from the element at 0 K, of −1.24 eV for H, in equilibrium with elemental Se, solid LiF from the Materials Project, solid SeF₄ from the Materials Project and solid LiHF₂ from the Materials Project. Steam and other gaseous compounds are counted only as solids at 0 K, so in a crystal that hydrogen reduces easily the true energy is higher. Where the energy is below zero, the defect would form until it had moved the Fermi level. These energies put the crystal 14 meV per atom above its competing phases of other formulas, which is within the functional's error, so it is taken as level with them, which narrows the chemical potentials' range or fixes them. From H₂ gas at 1000 K and 1 bar, whatever else that would form, H⁺ costs −2.70 eV with the Fermi level at the valence-band top.", "At a charge of 0 the defect can capture a hole from the valence-band top, which frees 4.07 eV. Its luminescence isn't settled, since its levels aren't, so these numbers are only for information. The atoms then move, by 6.6 amu^½ Å in mass-weighted distance, and give 2.31 eV to phonons, so the emission peaks at 1.76 eV. Of that relaxation, 0.45 eV is the correction for the cell's size, mostly for the ions' polarisation beyond it. The motion and its forces are only those within the cell. By the forces that set off that motion, the phonons' mean energy is 49 meV, and so the Huang–Rhys factor is 47. That makes the band 0.79 eV wide at half its height in the cold, and 0.92 eV at 300 K. The two states' parabolas cross 0.33 eV up, which is the classical barrier to capture without light. Any error in HSE06's gap passes into these energies.", "At a charge of −1 at least one starting structure didn't settle, or rearranged the whole cell, and is left out.", "These further numbers aren't settled. Another state at a charge of −1 isn't counted, since the whole cell rearranged. If it is counted, then by r²SCAN's own states, at +1, 0 and −1, (+1/−1) lies 3.35 eV below the conduction-band bottom.", "The remaining notes are on the crystal's structure and ground state.", "The crystal's relaxation moved far from the starting structure."], "on_the_method": {"known_error": "This sort of defect wasn't checked systematically, but donors' levels deeper than 0.1 eV were 0.4 eV from measured ones on average, and anion vacancies' 0.6 eV; formation energies were 0.5 eV off for Schottky and Frenkel pairs, nearly all in halides, and a like calculation of neutral oxygen vacancies was 0.8 eV off."}}, "run_times": {"this_property": ["Our DFT code, r²SCAN single point (14 atoms, 48 k-points): 17 s on 4 vCPUs (Intel Xeon).", "Our DFT code, HSE06 single point with band energies (14 atoms, 30 k-points, bands at 4 k-points): 98 s on 16 vCPUs (Intel Xeon).", "Our DFT code, r²SCAN single point with band energies (14 atoms, 128 k-points, bands at 4 k-points): 28 s on 4 vCPUs (Intel Xeon).", "Our DFT code, r²SCAN DFPT Γ-point phonons, permittivity and Born charges with their ground state (14 atoms, 48 k-points, further k-points of its own for the field's response): 36 s on 16 vCPUs (Intel Xeon).", "pydefect, finite-size charge corrections, 14 runs: 2 to 3 s each on 4 vCPUs (AMD EPYC), summing to 30 s.", "Its runs, timed or not, include those on the perfect crystal, and any on an element, but not those behind its hull of competing phases."]}}